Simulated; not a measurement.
{"formula": "CrFe2Ni", "space_group": "I4/mmm", "property": "plasma frequency and Fermi velocity", "method": {"name": "r²SCAN", "program": "The DFT code and BoltzTraP2 26.3.1", "known_error": "In our tests on 28 metals, its plasma frequencies missed the measured ones by 13% in the median and were mostly too high, most of all in the magnets Fe and FeSn, at 1.7 and 2.6 times the measured."}, "notes": ["BoltzTraP2 interpolated the bands from 380 irreducible k-points. The sums over the Fermi surface are at 300 K, without spin–orbit coupling. The plasma frequency is Drude's, unscreened. All electrons are taken to have one mean free path λ, which isn't calculated. Correlations that make electrons heavier are left out.", "These are the figures of the magnetic order that is given, and can change much with that order.", "The remaining notes are on the crystal's structure and ground state.", "r²SCAN puts the magnetic metals Cr, Fe and Co too low in energy beside many of their compounds, so one that has been made can seem unstable, most of all where that element is among its competing phases.", "r²SCAN can give a metal moments that are too large, or that the real one lacks, and can choose the wrong order."], "structure": {"cell": {"a": 3.565, "c": 7.388}, "sites": [["Cr", "2a", 0, 0, 0], ["Fe", "4d", 0, 0.5, 0.25], ["Ni", "2b", 0, 0, 0.5]], "relaxed_in": "r²SCAN", "starting_structure": "a calculated one from the Alexandria database"}, "values": {"plasma_frequency_eV": 5.01, "rms_fermi_velocity_1e5_m_per_s": 4.56, "resistivity_times_mean_free_path_1e-16_ohm_m2": 9.72, "lowest_plasma_frequency_eV": 4.95, "highest_plasma_frequency_eV": 5.13, "resistivity_times_mean_free_path_along_best_axis_1e-16_ohm_m2": 9.59, "resistivity_times_mean_free_path_along_worst_axis_1e-16_ohm_m2": 10.0, "spin_polarisation_of_current_percent": -9}, "ground_state": {"method": "r²SCAN", "program": "dft", "energy_above_hull_meV_per_atom": 90, "magnetic_order": "ferrimagnetic"}, "notes_on_the_results": {"notes": ["The plasma frequency is 4.95 eV in the ab plane and 5.13 along c, with a root mean square of 5.01.", "The resistivity times λ is 9.59 × 10⁻¹⁶ Ω m² in the ab plane and 10.0 along c, with a harmonic mean of 9.72.", "The mean plasma frequency is 3.38 eV for the majority spin and 3.70 eV for the minority spin, which add in squares. In these sums the two spins have 0.17 and 0.38 states per eV and atom, with root-mean-square velocities of 5.58 and 4.04 × 10⁵ m/s. With one relaxation time, the current's spin polarisation is 9%, in favour of the minority spin."]}, "run_times": {"this_property": ["r²SCAN single point with band energies, 3 runs (4 atoms, 4,500 k-points, spin-polarised): from 10 s (bands at 153 k-points) to 15 s (bands at 380 k-points) on 16 vCPUs (AMD EPYC), summing to 37 s.", "BoltzTraP2, band interpolation and Boltzmann transport, 2 runs (4 atoms, 6 bands): 13 s (153 irreducible k-points) and 13 s (380 irreducible k-points) on 4 vCPUs (AMD EPYC).", "Together these used 12 vCPU-minutes."]}}